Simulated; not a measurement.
{"formula": "La5Cu2Bi", "space_group": "I4/mcm", "property": "relaxed structure and formation energy", "method": {"name": "r²SCAN", "program": "dft", "known_error": "On alloys and other crystals with few anions or none in our tests, it missed measured formation enthalpies by 0.05 eV per atom and volumes by 1.5% on average. Its competing phases and elements may have used any of our builds. Put on one zero, their energies agreed within 0.13 meV per atom in nine of ten, but about one magnetic run in fifty ended in another state."}, "notes": ["A learned potential took the relaxation's first steps, and DFT finished it. No distortion of lower symmetry was looked for, except any that an order of spins or orbitals brings, so the crystal may be unstable against one.", "The values with spin–orbit coupling rest on a further run, with no atom moved and the spins started along c. All the others leave it out.", "The hull is built from a list of measured and predicted phases of these elements, in the same method. Most of those were relaxed by a learned potential and then loosely by DFT, which in a few left the potential's cell as it was.", "In our tests the cohesive energies of 22 transition metals missed by 0.4 eV per atom on average, and a compound carries its elements' errors in proportion.", "Without spin–orbit coupling, which lowers free atoms of Tl, Pb, Bi and Po, the cohesive energy is too high.", "The states at the Fermi level are averaged over about 0.1 eV.", "A label such as La1 counts that element's sites, in the structure's order.", "The formation energy is relative to double hcp La, fcc Cu and rhombohedral Bi.", "Our list of phases has no other structure of this formula, so none was compared."], "caution": "Some of these results are doubtful; see the notes after them.", "values": {"formation_energy_eV_per_atom": -0.385, "energy_above_hull_meV_per_atom": 42, "cohesive_energy_eV_per_atom": 4.1, "band_gap_eV": 0.0, "states_at_fermi_level_per_eV_per_atom": 0.9, "unenhanced_sommerfeld_coefficient_mJ_per_K2_per_mol_of_atoms": 2.12, "density_g_per_cm3": 7.12, "volume_Å3_per_atom": 30.06, "magnetic_order": "ferromagnetic", "kind_of_order_is_decided_in_this_method": true, "net_moment_μB_per_formula_unit": 0.46, "formation_energy_with_spin_orbit_eV_per_atom": -0.378, "band_gap_with_spin_orbit_eV": 0.0, "dimensions_of_bonding": 3, "is_polar": false, "nearest_neighbours_Å": {"La–Cu": 3.09, "La–Bi": 3.37}, "neighbours": {"La1": "4 Cu at 3.27 Å, 2 Bi at 3.37 Å and 8 La at 3.72 Å", "La2": "3 Cu (2 at 3.09 and 1 at 3.14 Å), 2 Bi at 3.54 Å and 7 La at 3.59 to 3.92 Å", "Cu": "8 La (4 at 3.09, 2 at 3.14 and 2 at 3.27 Å) and 1 Cu at 3.33 Å", "Bi": "10 La (2 at 3.37 and 8 at 3.54 Å)"}, "lowest_mixture_of_other_formulas": [{"formula": "La2Bi", "space_group": "I4/mmm", "share_of_atoms": 0.375, "formation_energy_eV_per_atom": -0.917, "structure_is_from": "the Materials Project"}, {"formula": "La2Cu", "space_group": "Pnma", "share_of_atoms": 0.375, "formation_energy_eV_per_atom": -0.115, "structure_is_by_analogy": true}, {"formula": "LaCu", "space_group": "Pnma", "share_of_atoms": 0.25, "formation_energy_eV_per_atom": -0.162, "structure_is_from": "the Materials Project"}], "energy_above_that_mixture_meV_per_atom": 42}, "structure": {"cell": {"a": 8.448, "c": 13.476}, "sites": [["La", "4c", 0, 0, 0], ["La", "16l", 0.1503, 0.6503, 0.1394], ["Cu", "8h", 0.3607, 0.8607, 0], ["Bi", "4a", 0, 0, 0.25]], "relaxed_in": "r²SCAN", "before_relaxation": {"source": "a calculated one from the Alexandria database", "space_group": "I4/mcm", "cell": {"a": 8.424, "c": 13.552}, "sites": [["La", "4c", 0, 0, 0], ["La", "16l", 0.1505, 0.6505, 0.1405], ["Cu", "8h", 0.362, 0.862, 0], ["Bi", "4a", 0, 0, 0.25]]}}, "notes_on_the_results": {"notes": ["DFT often gives a metal weak moments that the real one lacks, so this one's may not be real.", "Its states at the Fermi level have no value with spin–orbit coupling, since the ground state and the further runs with it and without it don't all have the same net moment, which may or may not be the coupling's doing."]}, "run_times": {"relaxation_and_ground_state": ["The learned potential PET-MAD, first guess at the structure, which DFT may not use (16 atoms): 17 s on 4 vCPUs (Intel Xeon).", "r²SCAN single point, 6 runs (16 atoms): from 16 s (75 k-points, light settings) to 1.9 min (75 k-points, spin-polarised, light settings) on 4 vCPUs (AMD EPYC), summing to 4.9 min.", "r²SCAN single point, 4 runs (16 atoms, spin-polarised): from 17 s to 1.7 min (both of those: 75 k-points, light settings) on 16 vCPUs (AMD EPYC), summing to 4.0 min.", "r²SCAN relaxation, 2 runs (16 atoms): 24 s (200 k-points, 4 steps) and 1.9 min (5×5×5 k-mesh, spin-polarised, 7 steps) on 16 vCPUs (AMD EPYC).", "r²SCAN single point with band energies (16 atoms, 200 k-points, bands at 61 k-points, spin-polarised): 76 s on 16 vCPUs (AMD EPYC).", "r²SCAN single point with density of states (16 atoms, 75 k-points, 600-point k-mesh for the density of states, spin-polarised): 56 s on 16 vCPUs (AMD EPYC).", "r²SCAN+SOC single point with density of states (16 atoms, 75 k-points, 600-point k-mesh for the density of states): 3.1 min on 16 vCPUs (AMD EPYC).", "Together these used 3.4 vCPU-hours."]}}